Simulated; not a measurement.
{"formula": "BaAc2BeS5", "space_group": "I4/mcm", "property": "band gap under pressure", "method": {"name": "r²SCAN, from cells of slightly less and more volume with the shape and atoms relaxed, at 0 K", "program": "dft", "known_error": "In our tests of r²SCAN on nine mostly stiff crystals without moments, the gap's dE/d ln V was on average 1.0 eV from the measured one and its dE/dP 7 meV per GPa, though a soft crystal's error per GPa can be many times that."}, "notes": ["The slopes leave out spin–orbit coupling, which can change them.", "The remaining notes are on the crystal's structure and ground state.", "The gap in r²SCAN is typically 20 to 30% too narrow, by our tests."], "values": {"gap_slope_with_pressure_meV_per_GPa": -29.5, "gap_slope_with_log_volume_eV": 1.88, "least_direct_gap_slope_with_log_volume_eV": 1.54, "hydrostatic_bulk_modulus_GPa": 63.8}, "structure": {"cell": {"a": 8.211, "c": 13.153}, "sites": [["Ba", "4a", 0, 0, 0.25], ["Be", "4b", 0, 0.5, 0.25], ["Ac", "8h", 0.1654, 0.6654, 0], ["S", "4c", 0, 0, 0], ["S", "16l", 0.1404, 0.6404, 0.3537]], "relaxed_in": "r²SCAN", "starting_structure": "a calculated one from the Alexandria database"}, "ground_state": {"method": "r²SCAN", "program": "dft", "energy_above_hull_meV_per_atom": 0, "band_gap_eV": 2.68, "band_gap_with_spin_orbit_eV": 2.58, "magnetic_order": "none"}, "notes_on_the_results": {"notes": ["With 2% less and more volume (steps of 0.02 in ln V), and the shape and atoms relaxed, the pressure changes by +1.33 and −1.22 GPa, which is a bulk modulus of 63.8 GPa. Each 1% of volume changes a by 0.34% and c by 0.32%.", "The r²SCAN gap changes by −39 meV when squeezed and by +36 meV when stretched, so dE/d ln V is 1.88 eV and dE/dP is −29.5 meV per GPa.", "The least direct gap changes by −31 meV when squeezed and by +30 meV when stretched, so its dE/d ln V is 1.54 eV and its dE/dP is −24.2 meV per GPa."]}, "run_times": {"this_property": ["r²SCAN relaxation in a fixed cell, 5 runs (18 atoms, 5×5×5 k-mesh): from 15 s to 62 s (both of those: 3 steps) on 16 vCPUs, summing to 2.9 min.", "r²SCAN single point with band energies, 3 runs (18 atoms, 3×3×3 k-mesh, bands at 33 k-points): 10 to 12 s each on 16 vCPUs, summing to 32 s.", "Together these used 54 vCPU-minutes."]}}